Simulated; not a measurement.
{"formula": "TlCoCl3", "space_group": "Pbca", "property": "refractive index and optical absorption", "method": {"name": "r²SCAN+U by independent particles, moved to HSE06's gap, without excitons, local fields, phonons or spin–orbit coupling", "program": "dft", "known_error": "We have no test on magnets, and in our tests on 54 other crystals with direct gaps over 1.2 eV, it missed the refractive index measured below the gap by 3% on average."}, "notes": ["In a magnet one shift for all transitions is crude, and those within an ion's own shell, which colour many such crystals, are missing. If p, d or f levels of Tl form a band edge, spin–orbit coupling mixes them, which can brighten a weak or forbidden transition, though not one that parity forbids, and can shrink the spread between polarisations.", "The onsets share the error of HSE06's gap. In our tests on 44 magnetic insulators of 3d metals, HSE06 missed the measured gap, mostly an edge of absorption, by 0.7 eV on average, and was usually too wide.", "Coordinates of k are in the reciprocal axes of the conventional cell.", "The remaining notes are on the crystal's structure and ground state.", "In our tests on five chlorides and bromides, the gap in r²SCAN with a U was up to 1.5 eV too narrow.", "r²SCAN+U can choose the wrong magnetic order, or give one to a crystal that really has none."], "values": {"refractive_index_at_long_wavelengths": 1.94, "electronic_permittivity": 3.77, "refractive_index_at_589_nm": 1.99, "refractive_index_at_589_nm_by_polarisation": {"along a": 2.0, "along b": 1.99, "along c": 1.98}, "birefringence_at_long_wavelengths": 0.016, "birefringence_at_589_nm": 0.018, "abbe_number": 28, "onset_of_direct_absorption_at_1_per_μm_eV": 4.29, "onset_above_band_gap_eV": 0.13, "onset_of_direct_absorption_at_10_per_μm_eV": 4.95, "direct_absorption_at_589_nm_per_μm": 0, "efficiency_of_an_ideal_solar_cell_0.5_μm_thick_by_direct_absorption_percent": 0.0}, "structure": {"cell": {"a": 6.058, "b": 13.745, "c": 11.994}, "sites": [["Tl", "8c", 0.2437, 0.1272, 0.0823], ["Co", "8c", 0.0647, 0.6227, 0.7497], ["Cl", "8c", 0.1828, 0.0009, 0.8285], ["Cl", "8c", 0.1832, 0.1223, 0.5888], ["Cl", "8c", 0.1835, 0.2452, 0.8279]], "relaxed_in": "r²SCAN+U (U = 2.3 eV on Co)", "starting_structure": "a calculated one from the Materials Project"}, "ground_state": {"method": "r²SCAN+U", "program": "dft", "energy_above_hull_meV_per_atom": 0, "magnetic_order": "antiferromagnetic"}, "notes_on_the_results": {"notes": ["Every transition is moved up by 0.99 eV, which makes the least direct gap 4.18 eV, as in HSE06. That is also its band gap, to within 0.02 eV.", "The transition across r²SCAN+U's least direct gap, at a point near k = (0.11, 0.08, 0.48), is forbidden or nearly so: its Kane energy 2|p|²/m is under 0.01 eV. The first transition at that point whose mean Kane energy is 1 eV or more lies 1.51 eV higher.", "Some polarisation reaches 1 per μm at 4.28 eV, and at 4.68 eV all of them do, a spread of 0.40 eV. By axis, it is first reached at 4.28 eV along a, 4.68 eV along b and 4.30 eV along c.", "Up to 11 eV, the mean ε₂, smoothed by 0.1 eV, has a peak of 6.5 at 7.2 eV."]}, "run_times": {"this_property": ["HSE06 single point with band energies (40 atoms, 6 k-points, bands at 9 k-points, spin-polarised): 94 s on 32 vCPUs (AMD EPYC).", "r²SCAN+U single point with independent-particle optics (40 atoms, 40 k-points, 20-point k-mesh for the optics, 425 bands, k·p interpolation between the k-points, spin-polarised): 3.0 min on 16 vCPUs (AMD EPYC).", "r²SCAN+U single point with independent-particle optics (40 atoms, 40 k-points, 1 k-point for the optics, 119 empty bands, spin-polarised): 5.0 min on 16 vCPUs (AMD EPYC).", "Together these used 3.0 vCPU-hours."]}}